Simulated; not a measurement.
{"material": "amorphous Ta₂O₅ on 4H-SiC", "family": "amorphous insulators on GaN and silicon carbide", "design": {"channel": "4H-SiC", "host": "Ta", "guest": "Ta", "share": 0.1, "nitrogen": 0}, "what": "one periodic stack of amorphous Ta₂O₅ and 4H-SiC(0001), with two interfaces", "formula": "Ta26C120H24O77Si120", "method": "Quenched from the melt with the learned potential PET-MAD, and partly relaxed in r²SCAN with the channel's inner planes held. The barriers use this stack's line-up, HSE06 edges for the channel, and dielectric-dependent PBE0 edges for the vibrating glass. The channel is two mirrored halves, whose backs are capped with hydrogen and face each other across a gap.", "check_against_measurements": {"summary": "Barriers for holes were compared with 18 photoemission values from three groups, mostly of simple oxides on GaN. A change of insulator within one group's values was 0.63 eV off, against 1.03 eV for predicting no change, but among the metal oxides alone it was hardly better than predicting no change. Barriers for electrons failed the same check (1.6 eV off, no better than no change), and oxynitrides, the interface's own dipole and the other properties are unchecked.", "properties": {"barrier for holes": {"bar": "missed, with an error in a change of 0.63 eV, where 0.5 was allowed and predicting no change gives 1.03", "least_change_taken_as_resolved": "0.65 eV"}}, "failed": {"barrier for electrons": "an error in a change of 1.63 eV, against a bar of 0.50 and 1.60 for predicting no change"}}, "caveats": ["The hybrid's gaps of these glasses can miss those of real films by about 2 eV either way. Silica's is 9.9 eV against a measured 8.9 (Afanas'ev and Stesmans, 2000), and MgO's barriers on GaN are 2.3 eV for holes and 0.1 for electrons, against a measured 1.2 and 2.8 (Supardan and colleagues, 2019)."], "caution": "Some of these results are doubtful; see the notes after them.", "quench_ps": 13.8, "barriers_ev": {"electrons": 0.283, "holes": 2.26}, "r2scan_gap_at_one_k_point_ev": 2.504, "largest_force_left_ev_angstrom": 0.093, "structure_from_learned_potential": {"lattice_angstrom": [[9.228, 5.328, 0.0], [-9.228, 5.328, 0.0], [0.0, 0.0, 45.246]], "sites_fractional": [["Si", 0.9973, 0.4986, 0.6063], ["Si", 0.1698, 0.8367, 0.6062], ["Si", 0.002, 0.0021, 0.6067], ["Si", 0.1641, 0.333, 0.6063], ["Si", 0.334, 0.6698, 0.6058], ["Si", 0.331, 0.1702, 0.6062], ["Si", 0.5012, 0.5016, 0.6056], ["Si", 0.6673, 0.8307, 0.6063], ["Si", 0.5011, 0.0058, 0.6045], ["Si", 0.6675, 0.3354, 0.6056], ["Si", 0.8308, 0.6645, 0.6068], ["Si", 0.8342, 0.1678, 0.6053], ["C", 0.1656, 0.6667, 0.5926], ["C", 0.3332, 0.004, 0.5915], ["C", 0.1654, 0.1685, 0.5916], ["C", 0.3324, 0.5011, 0.593], ["C", 0.5015, 0.8358, 0.5923], ["C", 0.4995, 0.3338, 0.5923], ["C", 0.6675, 0.6665, 0.5913], ["C", 0.8335, 0.9994, 0.5928], ["C", 0.6684, 0.1693, 0.5917], ["C", 0.834, 0.5016, 0.5918], ["C", 0.9995, 0.8331, 0.5935], ["C", 0.0005, 0.3351, 0.5916], ["Si", 0.1662, 0.6664, 0.5504], ["Si", 0.333, 0.0009, 0.55], ["Si", 0.1662, 0.167, 0.5501], ["Si", 0.3329, 0.5001, 0.5505], ["Si", 0.5004, 0.8335, 0.5502], ["Si", 0.4998, 0.3333, 0.5503], ["Si", 0.6671, 0.6666, 0.55], ["Si", 0.8334, 0.9997, 0.5505], ["Si", 0.6671, 0.1673, 0.55], ["Si", 0.8336, 0.5006, 0.5502], ["Si", 0.9997, 0.8331, 0.5508], ["Si", 0.0003, 0.3338, 0.5501], ["C", 0.1667, 0.5, 0.5362], ["C", 0.3333, 0.8333, 0.5362], ["C", 0.1667, 1.0, 0.5362], ["C", 0.3333, 0.3333, 0.5362], ["C", 0.5, 0.6667, 0.5362], ["C", 0.5, 0.1667, 0.5362], ["C", 0.6667, 0.5, 0.5362], ["C", 0.8333, 0.8333, 0.5362], ["C", 0.6667, 1.0, 0.5362], ["C", 0.8333, 0.3333, 0.5362], ["C", 0.0, 0.6667, 0.5362], ["C", 0.0, 0.1667, 0.5362], ["Si", 0.1667, 0.5, 0.4944], ["Si", 0.3333, 0.8333, 0.4944], ["Si", 0.1667, 1.0, 0.4944], ["Si", 0.3333, 0.3333, 0.4944], ["Si", 0.5, 0.6667, 0.4944], ["Si", 0.5, 0.1667, 0.4944], ["Si", 0.6667, 0.5, 0.4944], ["Si", 0.8333, 0.8333, 0.4944], ["Si", 0.6667, 1.0, 0.4944], ["Si", 0.8333, 0.3333, 0.4944], ["Si", 0.0, 0.6667, 0.4944], ["Si", 0.0, 0.1667, 0.4944], ["C", 0.1667, 0.6667, 0.4804], ["C", 0.3333, 0.0, 0.4804], ["C", 0.1667, 0.1667, 0.4804], ["C", 0.3333, 0.5, 0.4804], ["C", 0.5, 0.8333, 0.4804], ["C", 0.5, 0.3333, 0.4804], ["C", 0.6667, 0.6667, 0.4804], ["C", 0.8333, 0.0, 0.4804], ["C", 0.6667, 0.1667, 0.4804], ["C", 0.8333, 0.5, 0.4804], ["C", 0.0, 0.8333, 0.4804], ["C", 0.0, 0.3333, 0.4804], ["Si", 0.1667, 0.6667, 0.4387], ["Si", 0.3333, 0.0, 0.4387], ["Si", 0.1667, 0.1667, 0.4387], ["Si", 0.3333, 0.5, 0.4387], ["Si", 0.5, 0.8333, 0.4387], ["Si", 0.5, 0.3333, 0.4387], ["Si", 0.6667, 0.6667, 0.4387], ["Si", 0.8333, 0.0, 0.4387], ["Si", 0.6667, 0.1667, 0.4387], ["Si", 0.8333, 0.5, 0.4387], ["Si", 0.0, 0.8333, 0.4387], ["Si", 0.0, 0.3333, 0.4387], ["C", 1.0, 0.5, 0.4249], ["C", 0.1667, 0.8333, 0.4249], ["C", 0.0, 0.0, 0.4249], ["C", 0.1667, 0.3333, 0.4249], ["C", 0.3333, 0.6667, 0.4249], ["C", 0.3333, 0.1667, 0.4249], ["C", 0.5, 0.5, 0.4249], ["C", 0.6667, 0.8333, 0.4249], ["C", 0.5, 1.0, 0.4249], ["C", 0.6667, 0.3333, 0.4249], ["C", 0.8333, 0.6667, 0.4249], ["C", 0.8333, 0.1667, 0.4249], ["Si", 1.0, 0.5, 0.3831], ["Si", 0.1667, 0.8333, 0.3831], ["Si", 0.0, 0.0, 0.3831], ["Si", 0.1667, 0.3333, 0.3831], ["Si", 0.3333, 0.6667, 0.3831], ["Si", 0.3333, 0.1667, 0.3831], ["Si", 0.5, 0.5, 0.3831], ["Si", 0.6667, 0.8333, 0.3831], ["Si", 0.5, 1.0, 0.3831], ["Si", 0.6667, 0.3333, 0.3831], ["Si", 0.8333, 0.6667, 0.3831], ["Si", 0.8333, 0.1667, 0.3831], ["C", 0.1667, 0.6667, 0.3691], ["C", 0.3333, 0.0, 0.3691], ["C", 0.1667, 0.1667, 0.3691], ["C", 0.3333, 0.5, 0.3691], ["C", 0.5, 0.8333, 0.3691], ["C", 0.5, 0.3333, 0.3691], ["C", 0.6667, 0.6667, 0.3691], ["C", 0.8333, 0.0, 0.3691], ["C", 0.6667, 0.1667, 0.3691], ["C", 0.8333, 0.5, 0.3691], ["C", 0.0, 0.8333, 0.3691], ["C", 0.0, 0.3333, 0.3691], ["H", 0.1667, 0.6667, 0.3455], ["H", 0.3333, 0.0, 0.3455], ["H", 0.1667, 0.1667, 0.3455], ["H", 0.3333, 0.5, 0.3455], ["H", 0.5, 0.8333, 0.3455], ["H", 0.5, 0.3333, 0.3455], ["H", 0.6667, 0.6667, 0.3455], ["H", 0.8333, 0.0, 0.3455], ["H", 0.6667, 0.1667, 0.3455], ["H", 0.8333, 0.5, 0.3455], ["H", 0.0, 0.8333, 0.3455], ["H", 0.0, 0.3333, 0.3455], ["Si", 0.9994, 0.5023, 0.9998], ["Si", 0.1662, 0.8382, 0.9996], ["Si", 0.9999, 0.005, 0.9999], ["Si", 0.167, 0.3393, 0.0007], ["Si", 0.3329, 0.67, 0.0003], ["Si", 0.33, 0.1668, 0.0002], ["Si", 0.5008, 0.5018, 0.0019], ["Si", 0.6679, 0.8378, 0.0001], ["Si", 0.496, 0.9991, 0.9999], ["Si", 0.6685, 0.3352, 0.9982], ["Si", 0.8327, 0.6758, 0.9976], ["Si", 0.8326, 0.1711, 0.9995], ["C", 0.1656, 0.6698, 0.0136], ["C", 0.3321, 0.0019, 0.0145], ["C", 0.1657, 0.171, 0.0139], ["C", 0.3345, 0.5041, 0.0144], ["C", 0.5, 0.8349, 0.0138], ["C", 0.5006, 0.3333, 0.0131], ["C", 0.6666, 0.67, 0.014], ["C", 0.8339, 0.0047, 0.0136], ["C", 0.6644, 0.1677, 0.0132], ["C", 0.8328, 0.5053, 0.012], ["C", 0.9999, 0.8376, 0.0134], ["C", 0.9988, 0.3363, 0.0143], ["Si", 0.1663, 0.6672, 0.0554], ["Si", 0.3331, 0.0002, 0.0557], ["Si", 0.1661, 0.1671, 0.0556], ["Si", 0.3335, 0.501, 0.0559], ["Si", 0.5, 0.8335, 0.0555], ["Si", 0.5005, 0.3328, 0.0553], ["Si", 0.6671, 0.6675, 0.0556], ["Si", 0.8336, 0.001, 0.0554], ["Si", 0.6661, 0.1669, 0.0551], ["Si", 0.8332, 0.5012, 0.0547], ["Si", 0.9999, 0.8337, 0.0552], ["Si", 0.9995, 0.3336, 0.0557], ["C", 0.1667, 0.5, 0.0694], ["C", 0.3333, 0.8333, 0.0694], ["C", 0.1667, 1.0, 0.0694], ["C", 0.3333, 0.3333, 0.0694], ["C", 0.5, 0.6667, 0.0694], ["C", 0.5, 0.1667, 0.0694], ["C", 0.6667, 0.5, 0.0694], ["C", 0.8333, 0.8333, 0.0694], ["C", 0.6667, 1.0, 0.0694], ["C", 0.8333, 0.3333, 0.0694], ["C", 0.0, 0.6667, 0.0694], ["C", 0.0, 0.1667, 0.0694], ["Si", 0.1667, 0.5, 0.1113], ["Si", 0.3333, 0.8333, 0.1113], ["Si", 0.1667, 1.0, 0.1113], ["Si", 0.3333, 0.3333, 0.1113], ["Si", 0.5, 0.6667, 0.1113], ["Si", 0.5, 0.1667, 0.1113], ["Si", 0.6667, 0.5, 0.1113], ["Si", 0.8333, 0.8333, 0.1113], ["Si", 0.6667, 1.0, 0.1113], ["Si", 0.8333, 0.3333, 0.1113], ["Si", 0.0, 0.6667, 0.1113], ["Si", 0.0, 0.1667, 0.1113], ["C", 0.1667, 0.6667, 0.1252], ["C", 0.3333, 0.0, 0.1252], ["C", 0.1667, 0.1667, 0.1252], ["C", 0.3333, 0.5, 0.1252], ["C", 0.5, 0.8333, 0.1252], ["C", 0.5, 0.3333, 0.1252], ["C", 0.6667, 0.6667, 0.1252], ["C", 0.8333, 0.0, 0.1252], ["C", 0.6667, 0.1667, 0.1252], ["C", 0.8333, 0.5, 0.1252], ["C", 0.0, 0.8333, 0.1252], ["C", 0.0, 0.3333, 0.1252], ["Si", 0.1667, 0.6667, 0.167], ["Si", 0.3333, 0.0, 0.167], ["Si", 0.1667, 0.1667, 0.167], ["Si", 0.3333, 0.5, 0.167], ["Si", 0.5, 0.8333, 0.167], ["Si", 0.5, 0.3333, 0.167], ["Si", 0.6667, 0.6667, 0.167], ["Si", 0.8333, 0.0, 0.167], ["Si", 0.6667, 0.1667, 0.167], ["Si", 0.8333, 0.5, 0.167], ["Si", 0.0, 0.8333, 0.167], ["Si", 0.0, 0.3333, 0.167], ["C", 1.0, 0.5, 0.1807], ["C", 0.1667, 0.8333, 0.1807], ["C", 0.0, 0.0, 0.1807], ["C", 0.1667, 0.3333, 0.1807], ["C", 0.3333, 0.6667, 0.1807], ["C", 0.3333, 0.1667, 0.1807], ["C", 0.5, 0.5, 0.1807], ["C", 0.6667, 0.8333, 0.1807], ["C", 0.5, 1.0, 0.1807], ["C", 0.6667, 0.3333, 0.1807], ["C", 0.8333, 0.6667, 0.1807], ["C", 0.8333, 0.1667, 0.1807], ["Si", 1.0, 0.5, 0.2226], ["Si", 0.1667, 0.8333, 0.2226], ["Si", 0.0, 0.0, 0.2226], ["Si", 0.1667, 0.3333, 0.2226], ["Si", 0.3333, 0.6667, 0.2226], ["Si", 0.3333, 0.1667, 0.2226], ["Si", 0.5, 0.5, 0.2226], ["Si", 0.6667, 0.8333, 0.2226], ["Si", 0.5, 1.0, 0.2226], ["Si", 0.6667, 0.3333, 0.2226], ["Si", 0.8333, 0.6667, 0.2226], ["Si", 0.8333, 0.1667, 0.2226], ["C", 0.1667, 0.6667, 0.2365], ["C", 0.3333, 0.0, 0.2365], ["C", 0.1667, 0.1667, 0.2365], ["C", 0.3333, 0.5, 0.2365], ["C", 0.5, 0.8333, 0.2365], ["C", 0.5, 0.3333, 0.2365], ["C", 0.6667, 0.6667, 0.2365], ["C", 0.8333, 0.0, 0.2365], ["C", 0.6667, 0.1667, 0.2365], ["C", 0.8333, 0.5, 0.2365], ["C", 0.0, 0.8333, 0.2365], ["C", 0.0, 0.3333, 0.2365], ["H", 0.1667, 0.6667, 0.2602], ["H", 0.3333, 0.0, 0.2602], ["H", 0.1667, 0.1667, 0.2602], ["H", 0.3333, 0.5, 0.2602], ["H", 0.5, 0.8333, 0.2602], ["H", 0.5, 0.3333, 0.2602], ["H", 0.6667, 0.6667, 0.2602], ["H", 0.8333, 0.0, 0.2602], ["H", 0.6667, 0.1667, 0.2602], ["H", 0.8333, 0.5, 0.2602], ["H", 0.0, 0.8333, 0.2602], ["H", 0.0, 0.3333, 0.2602], ["O", 0.0061, 0.1686, 0.6889], ["Ta", 0.4997, 0.1901, 0.8317], ["Ta", 0.1717, 0.0347, 0.9338], ["O", 0.6837, 0.3334, 0.9618], ["O", 0.4765, 0.8626, 0.9089], ["O", 0.6677, 0.8086, 0.6421], ["Ta", 0.0737, 0.459, 0.7852], ["O", 0.9699, 0.6089, 0.6963], ["O", 0.8279, 0.703, 0.9623], ["O", 0.368, 0.506, 0.8563], ["O", 0.3544, 0.2212, 0.8526], ["O", 0.1962, 0.8456, 0.6418], ["O", 0.5109, 0.5133, 0.6413], ["O", 0.4751, 0.6016, 0.8007], ["Ta", 0.9595, 0.192, 0.8371], ["O", 0.174, 0.3635, 0.9651], ["O", 0.5832, 0.9286, 0.7531], ["O", 0.3887, 0.8121, 0.8031], ["Ta", 0.5671, 0.5054, 0.7795], ["O", 0.4939, 0.0118, 0.6407], ["Ta", 0.8068, 0.4788, 0.6714], ["O", 0.2921, 0.976, 0.9147], ["Ta", 0.6269, 0.9797, 0.8814], ["O", 0.7514, 0.5544, 0.764], ["O", 0.1871, 0.664, 0.9176], ["O", 0.9823, 0.4828, 0.643], ["O", 0.1708, 0.1159, 0.7629], ["O", 0.6724, 0.6809, 0.9127], ["Ta", 0.335, 0.4723, 0.7268], ["O", 0.7827, 0.0527, 0.8502], ["O", 0.3154, 0.0344, 0.8116], ["O", 0.5291, 0.8082, 0.8548], ["O", 0.1373, 0.4679, 0.6979], ["O", 0.765, 0.9547, 0.9065], ["O", 0.3371, 0.6703, 0.7298], ["O", 0.9743, 0.2623, 0.7978], ["O", 0.5082, 0.3353, 0.8008], ["O", 0.1913, 0.5498, 0.8171], ["O", 0.5303, 0.0719, 0.8585], ["O", 0.3224, 0.4951, 0.9139], ["Ta", 0.8732, 0.6269, 0.7994], ["Ta", 0.8479, 0.4596, 0.8639], ["O", 0.4732, 0.9752, 0.9643], ["Ta", 0.8171, 0.8508, 0.934], ["O", 0.2436, 0.813, 0.6985], ["Ta", 0.5046, 0.5225, 0.9253], ["Ta", 0.3021, 0.3249, 0.8769], ["O", 0.4602, 0.6014, 0.6922], ["O", 0.9994, 0.0047, 0.9631], ["O", 0.7158, 0.8043, 0.7022], ["O", 0.0384, 0.0688, 0.8216], ["O", 0.5129, 0.8863, 0.6911], ["O", 0.1492, 0.3225, 0.6431], ["Ta", 0.1417, 0.016, 0.7963], ["Ta", 0.4659, 0.9704, 0.7779], ["O", 0.4121, 0.3622, 0.7495], ["Ta", 0.5532, 0.7923, 0.7215], ["O", 0.0023, 0.4912, 0.9633], ["Ta", 0.1636, 0.1475, 0.6703], ["Ta", 0.3986, 0.6605, 0.8293], ["O", 0.833, 0.3285, 0.6893], ["Ta", 0.1346, 0.6294, 0.7159], ["O", 0.9952, 0.3478, 0.9166], ["Ta", 0.3328, 0.8448, 0.9352], ["O", 0.6837, 0.8488, 0.9643], ["O", 0.0165, 0.8176, 0.7884], ["O", 0.0213, 0.0136, 0.6427], ["O", 0.187, 0.4208, 0.7566], ["O", 0.6796, 0.3479, 0.6414], ["O", 0.1754, 0.8516, 0.9633], ["O", 0.5274, 0.6189, 0.7464], ["Ta", 0.3398, 0.1649, 0.7284], ["O", 0.3386, 0.6908, 0.6426], ["O", 0.0783, 0.6013, 0.7559], ["O", 0.9293, 0.3496, 0.8527], ["O", 0.9326, 0.6337, 0.8428], ["O", 0.8311, 0.4611, 0.905], ["O", 0.1101, 0.2594, 0.8647], ["O", 0.6891, 0.159, 0.9072], ["O", 0.2861, 0.3064, 0.7015], ["O", 0.488, 0.3795, 0.9014], ["O", 0.7062, 0.616, 0.8135], ["O", 0.3202, 0.6706, 0.9638], ["O", 0.662, 0.3611, 0.8495], ["O", 0.5903, 0.1316, 0.7997], ["O", 0.8476, 0.1793, 0.6411], ["O", 0.9035, 0.4657, 0.7977], ["O", 0.5037, 0.2135, 0.7116], ["O", 0.1961, 0.0405, 0.6986], ["O", 0.83, 0.1859, 0.9635], ["Ta", 0.1534, 0.4895, 0.9365], ["O", 0.3075, 0.1537, 0.9646], ["O", 0.3139, 0.1782, 0.6422], ["Ta", 0.6349, 0.6554, 0.6702], ["Ta", 0.3589, 0.8522, 0.6637], ["O", 0.2085, 0.1915, 0.9106], ["O", 0.8155, 0.6473, 0.6436], ["O", 0.5014, 0.4954, 0.9655], ["Ta", 0.8039, 0.3015, 0.9333], ["Ta", 0.9792, 0.3073, 0.6703], ["O", 0.9938, 0.894, 0.9151], ["O", 0.6797, 0.5225, 0.691], ["O", 0.3478, 0.0095, 0.7533]]}, "structure_after_r2scan": {"lattice_angstrom": [[9.228, 5.328, 0.0], [-9.228, 5.328, 0.0], [0.0, 0.0, 45.246]], "sites_fractional": [["Si", 0.9973, 0.4964, 0.6061], ["Si", 0.1702, 0.8344, 0.6061], ["Si", 0.0018, 0.9995, 0.6062], ["Si", 0.1641, 0.3308, 0.606], ["Si", 0.3342, 0.6678, 0.6056], ["Si", 0.3315, 0.1683, 0.6058], ["Si", 0.5012, 0.4996, 0.6055], ["Si", 0.6678, 0.8287, 0.6061], ["Si", 0.5012, 0.0033, 0.6046], ["Si", 0.6675, 0.3333, 0.6055], ["Si", 0.8311, 0.6628, 0.6065], ["Si", 0.8338, 0.1652, 0.6049], ["C", 0.1656, 0.6647, 0.5925], ["C", 0.3335, 0.0022, 0.5916], ["C", 0.1656, 0.1667, 0.5914], ["C", 0.3324, 0.4993, 0.593], ["C", 0.5019, 0.834, 0.5923], ["C", 0.4997, 0.3323, 0.5922], ["C", 0.6676, 0.6647, 0.5912], ["C", 0.8335, 0.9974, 0.5926], ["C", 0.6679, 0.1671, 0.5917], ["C", 0.8341, 0.4999, 0.5917], ["C", 0.0001, 0.8311, 0.5934], ["C", 0.0003, 0.333, 0.5915], ["Si", 0.1661, 0.666, 0.5504], ["Si", 0.3331, 0.0006, 0.5501], ["Si", 0.1663, 0.1666, 0.55], ["Si", 0.3328, 0.4998, 0.5505], ["Si", 0.5006, 0.8333, 0.5502], ["Si", 0.4999, 0.333, 0.5503], ["Si", 0.6671, 0.6662, 0.55], ["Si", 0.8333, 0.9992, 0.5504], ["Si", 0.6668, 0.1668, 0.5499], ["Si", 0.8335, 0.5002, 0.5501], ["Si", 0.9998, 0.8326, 0.5507], ["Si", 0.0003, 0.3335, 0.55], ["C", 0.1667, 0.5, 0.5362], ["C", 0.3333, 0.8333, 0.5362], ["C", 0.1667, 1.0, 0.5362], ["C", 0.3333, 0.3333, 0.5362], ["C", 0.5, 0.6667, 0.5362], ["C", 0.5, 0.1667, 0.5362], ["C", 0.6667, 0.5, 0.5362], ["C", 0.8333, 0.8333, 0.5362], ["C", 0.6667, 1.0, 0.5362], ["C", 0.8333, 0.3333, 0.5362], ["C", 0.0, 0.6667, 0.5362], ["C", 0.0, 0.1667, 0.5362], ["Si", 0.1667, 0.5, 0.4944], ["Si", 0.3333, 0.8333, 0.4944], ["Si", 0.1667, 1.0, 0.4944], ["Si", 0.3333, 0.3333, 0.4944], ["Si", 0.5, 0.6667, 0.4944], ["Si", 0.5, 0.1667, 0.4944], ["Si", 0.6667, 0.5, 0.4944], ["Si", 0.8333, 0.8333, 0.4944], ["Si", 0.6667, 1.0, 0.4944], ["Si", 0.8333, 0.3333, 0.4944], ["Si", 0.0, 0.6667, 0.4944], ["Si", 0.0, 0.1667, 0.4944], ["C", 0.1667, 0.6667, 0.4804], ["C", 0.3333, 0.0, 0.4804], ["C", 0.1667, 0.1667, 0.4804], ["C", 0.3333, 0.5, 0.4804], ["C", 0.5, 0.8333, 0.4804], ["C", 0.5, 0.3333, 0.4804], ["C", 0.6667, 0.6667, 0.4804], ["C", 0.8333, 0.0, 0.4804], ["C", 0.6667, 0.1667, 0.4804], ["C", 0.8333, 0.5, 0.4804], ["C", 0.0, 0.8333, 0.4804], ["C", 0.0, 0.3333, 0.4804], ["Si", 0.1667, 0.6667, 0.4387], ["Si", 0.3333, 0.0, 0.4387], ["Si", 0.1667, 0.1667, 0.4387], ["Si", 0.3333, 0.5, 0.4387], ["Si", 0.5, 0.8333, 0.4387], ["Si", 0.5, 0.3333, 0.4387], ["Si", 0.6667, 0.6667, 0.4387], ["Si", 0.8333, 0.0, 0.4387], ["Si", 0.6667, 0.1667, 0.4387], ["Si", 0.8333, 0.5, 0.4387], ["Si", 0.0, 0.8333, 0.4387], ["Si", 0.0, 0.3333, 0.4387], ["C", 1.0, 0.5, 0.4249], ["C", 0.1667, 0.8333, 0.4249], ["C", 0.0, 0.0, 0.4249], ["C", 0.1667, 0.3333, 0.4249], ["C", 0.3333, 0.6667, 0.4249], ["C", 0.3333, 0.1667, 0.4249], ["C", 0.5, 0.5, 0.4249], ["C", 0.6667, 0.8333, 0.4249], ["C", 0.5, 1.0, 0.4249], ["C", 0.6667, 0.3333, 0.4249], ["C", 0.8333, 0.6667, 0.4249], ["C", 0.8333, 0.1667, 0.4249], ["Si", 1.0, 0.5, 0.3831], ["Si", 0.1667, 0.8333, 0.3831], ["Si", 0.0, 0.0, 0.3831], ["Si", 0.1667, 0.3333, 0.3831], ["Si", 0.3333, 0.6667, 0.3831], ["Si", 0.3333, 0.1667, 0.3831], ["Si", 0.5, 0.5, 0.3831], ["Si", 0.6667, 0.8333, 0.3831], ["Si", 0.5, 1.0, 0.3831], ["Si", 0.6667, 0.3333, 0.3831], ["Si", 0.8333, 0.6667, 0.3831], ["Si", 0.8333, 0.1667, 0.3831], ["C", 0.1667, 0.6667, 0.3691], ["C", 0.3333, 0.0, 0.3691], ["C", 0.1667, 0.1667, 0.3691], ["C", 0.3333, 0.5, 0.3691], ["C", 0.5, 0.8333, 0.3691], ["C", 0.5, 0.3333, 0.3691], ["C", 0.6667, 0.6667, 0.3691], ["C", 0.8333, 0.0, 0.3691], ["C", 0.6667, 0.1667, 0.3691], ["C", 0.8333, 0.5, 0.3691], ["C", 0.0, 0.8333, 0.3691], ["C", 0.0, 0.3333, 0.3691], ["H", 0.1667, 0.6667, 0.3455], ["H", 0.3333, 0.0, 0.3455], ["H", 0.1667, 0.1667, 0.3455], ["H", 0.3333, 0.5, 0.3455], ["H", 0.5, 0.8333, 0.3455], ["H", 0.5, 0.3333, 0.3455], ["H", 0.6667, 0.6667, 0.3455], ["H", 0.8333, 0.0, 0.3455], ["H", 0.6667, 0.1667, 0.3455], ["H", 0.8333, 0.5, 0.3455], ["H", 0.0, 0.8333, 0.3455], ["H", 0.0, 0.3333, 0.3455], ["Si", 0.9992, 0.4988, 0.9996], ["Si", 0.166, 0.8351, 0.9999], ["Si", 0.9994, 0.0015, 0.0001], ["Si", 0.167, 0.3362, 0.0009], ["Si", 0.3328, 0.6671, 0.0006], ["Si", 0.3296, 0.164, 0.0003], ["Si", 0.5003, 0.4988, 0.0018], ["Si", 0.6678, 0.8347, 0.0002], ["Si", 0.4958, 0.9964, 0.0], ["Si", 0.6684, 0.3317, 0.9979], ["Si", 0.832, 0.6709, 0.9983], ["Si", 0.8326, 0.1674, 0.9997], ["C", 0.1651, 0.6669, 0.0134], ["C", 0.3322, 0.9997, 0.0144], ["C", 0.1653, 0.1682, 0.0139], ["C", 0.3346, 0.5016, 0.0144], ["C", 0.5001, 0.8325, 0.0138], ["C", 0.5007, 0.3307, 0.0128], ["C", 0.666, 0.6669, 0.014], ["C", 0.8337, 0.0019, 0.0136], ["C", 0.6644, 0.165, 0.013], ["C", 0.8326, 0.5018, 0.0119], ["C", 0.9995, 0.8344, 0.0135], ["C", 0.9987, 0.3334, 0.0142], ["Si", 0.166, 0.6667, 0.0554], ["Si", 0.3331, 0.9999, 0.0557], ["Si", 0.166, 0.1666, 0.0556], ["Si", 0.3336, 0.5006, 0.0559], ["Si", 0.5001, 0.833, 0.0556], ["Si", 0.5005, 0.3322, 0.0552], ["Si", 0.6668, 0.6669, 0.0556], ["Si", 0.8336, 0.0006, 0.0555], ["Si", 0.666, 0.1664, 0.0551], ["Si", 0.8331, 0.5004, 0.0547], ["Si", 0.9998, 0.8333, 0.0553], ["Si", 0.9995, 0.3331, 0.0556], ["C", 0.1667, 0.5, 0.0694], ["C", 0.3333, 0.8333, 0.0694], ["C", 0.1667, 1.0, 0.0694], ["C", 0.3333, 0.3333, 0.0694], ["C", 0.5, 0.6667, 0.0694], ["C", 0.5, 0.1667, 0.0694], ["C", 0.6667, 0.5, 0.0694], ["C", 0.8333, 0.8333, 0.0694], ["C", 0.6667, 1.0, 0.0694], ["C", 0.8333, 0.3333, 0.0694], ["C", 0.0, 0.6667, 0.0694], ["C", 0.0, 0.1667, 0.0694], ["Si", 0.1667, 0.5, 0.1113], ["Si", 0.3333, 0.8333, 0.1113], ["Si", 0.1667, 1.0, 0.1113], ["Si", 0.3333, 0.3333, 0.1113], ["Si", 0.5, 0.6667, 0.1113], ["Si", 0.5, 0.1667, 0.1113], ["Si", 0.6667, 0.5, 0.1113], ["Si", 0.8333, 0.8333, 0.1113], ["Si", 0.6667, 1.0, 0.1113], ["Si", 0.8333, 0.3333, 0.1113], ["Si", 0.0, 0.6667, 0.1113], ["Si", 0.0, 0.1667, 0.1113], ["C", 0.1667, 0.6667, 0.1252], ["C", 0.3333, 0.0, 0.1252], ["C", 0.1667, 0.1667, 0.1252], ["C", 0.3333, 0.5, 0.1252], ["C", 0.5, 0.8333, 0.1252], ["C", 0.5, 0.3333, 0.1252], ["C", 0.6667, 0.6667, 0.1252], ["C", 0.8333, 0.0, 0.1252], ["C", 0.6667, 0.1667, 0.1252], ["C", 0.8333, 0.5, 0.1252], ["C", 0.0, 0.8333, 0.1252], ["C", 0.0, 0.3333, 0.1252], ["Si", 0.1667, 0.6667, 0.167], ["Si", 0.3333, 0.0, 0.167], ["Si", 0.1667, 0.1667, 0.167], ["Si", 0.3333, 0.5, 0.167], ["Si", 0.5, 0.8333, 0.167], ["Si", 0.5, 0.3333, 0.167], ["Si", 0.6667, 0.6667, 0.167], ["Si", 0.8333, 0.0, 0.167], ["Si", 0.6667, 0.1667, 0.167], ["Si", 0.8333, 0.5, 0.167], ["Si", 0.0, 0.8333, 0.167], ["Si", 0.0, 0.3333, 0.167], ["C", 1.0, 0.5, 0.1807], ["C", 0.1667, 0.8333, 0.1807], ["C", 0.0, 0.0, 0.1807], ["C", 0.1667, 0.3333, 0.1807], ["C", 0.3333, 0.6667, 0.1807], ["C", 0.3333, 0.1667, 0.1807], ["C", 0.5, 0.5, 0.1807], ["C", 0.6667, 0.8333, 0.1807], ["C", 0.5, 1.0, 0.1807], ["C", 0.6667, 0.3333, 0.1807], ["C", 0.8333, 0.6667, 0.1807], ["C", 0.8333, 0.1667, 0.1807], ["Si", 1.0, 0.5, 0.2226], ["Si", 0.1667, 0.8333, 0.2226], ["Si", 0.0, 0.0, 0.2226], ["Si", 0.1667, 0.3333, 0.2226], ["Si", 0.3333, 0.6667, 0.2226], ["Si", 0.3333, 0.1667, 0.2226], ["Si", 0.5, 0.5, 0.2226], ["Si", 0.6667, 0.8333, 0.2226], ["Si", 0.5, 1.0, 0.2226], ["Si", 0.6667, 0.3333, 0.2226], ["Si", 0.8333, 0.6667, 0.2226], ["Si", 0.8333, 0.1667, 0.2226], ["C", 0.1667, 0.6667, 0.2365], ["C", 0.3333, 0.0, 0.2365], ["C", 0.1667, 0.1667, 0.2365], ["C", 0.3333, 0.5, 0.2365], ["C", 0.5, 0.8333, 0.2365], ["C", 0.5, 0.3333, 0.2365], ["C", 0.6667, 0.6667, 0.2365], ["C", 0.8333, 0.0, 0.2365], ["C", 0.6667, 0.1667, 0.2365], ["C", 0.8333, 0.5, 0.2365], ["C", 0.0, 0.8333, 0.2365], ["C", 0.0, 0.3333, 0.2365], ["H", 0.1667, 0.6667, 0.2602], ["H", 0.3333, 0.0, 0.2602], ["H", 0.1667, 0.1667, 0.2602], ["H", 0.3333, 0.5, 0.2602], ["H", 0.5, 0.8333, 0.2602], ["H", 0.5, 0.3333, 0.2602], ["H", 0.6667, 0.6667, 0.2602], ["H", 0.8333, 0.0, 0.2602], ["H", 0.6667, 0.1667, 0.2602], ["H", 0.8333, 0.5, 0.2602], ["H", 0.0, 0.8333, 0.2602], ["H", 0.0, 0.3333, 0.2602], ["O", 0.0054, 0.1605, 0.6886], ["Ta", 0.5023, 0.1707, 0.8318], ["Ta", 0.171, 0.0225, 0.9347], ["O", 0.6845, 0.3267, 0.9613], ["O", 0.4784, 0.8544, 0.9097], ["O", 0.669, 0.8053, 0.6419], ["Ta", 0.0765, 0.4325, 0.7845], ["O", 0.9708, 0.5996, 0.6972], ["O", 0.8274, 0.6928, 0.9627], ["O", 0.3661, 0.4823, 0.8557], ["O", 0.3532, 0.1971, 0.8524], ["O", 0.1968, 0.8403, 0.642], ["O", 0.5099, 0.5087, 0.6413], ["O", 0.4899, 0.5905, 0.802], ["Ta", 0.9594, 0.1641, 0.8366], ["O", 0.1745, 0.3579, 0.9652], ["O", 0.5831, 0.9124, 0.7537], ["O", 0.3926, 0.7924, 0.8035], ["Ta", 0.5736, 0.4876, 0.7794], ["O", 0.4945, 0.0055, 0.641], ["Ta", 0.8104, 0.4718, 0.6713], ["O", 0.2941, 0.9684, 0.9148], ["Ta", 0.6304, 0.9634, 0.8821], ["O", 0.7523, 0.5243, 0.7626], ["O", 0.1883, 0.6575, 0.9175], ["O", 0.982, 0.4791, 0.6429], ["O", 0.1753, 0.0949, 0.763], ["O", 0.6715, 0.6686, 0.913], ["Ta", 0.3452, 0.4596, 0.7265], ["O", 0.7809, 0.0265, 0.8498], ["O", 0.3215, 0.0109, 0.8105], ["O", 0.5265, 0.7866, 0.8564], ["O", 0.1329, 0.4596, 0.6965], ["O", 0.7661, 0.9408, 0.9067], ["O", 0.3395, 0.6546, 0.7298], ["O", 0.9811, 0.2359, 0.7972], ["O", 0.5061, 0.3163, 0.8005], ["O", 0.1964, 0.526, 0.8158], ["O", 0.5326, 0.0543, 0.8584], ["O", 0.3223, 0.4873, 0.9136], ["Ta", 0.8828, 0.6004, 0.7968], ["Ta", 0.8514, 0.4377, 0.8627], ["O", 0.4734, 0.9716, 0.9643], ["Ta", 0.8175, 0.8365, 0.935], ["O", 0.2449, 0.8006, 0.6992], ["Ta", 0.5023, 0.5103, 0.9251], ["Ta", 0.3031, 0.3035, 0.8766], ["O", 0.4645, 0.5911, 0.6923], ["O", 0.9982, 0.9966, 0.9632], ["O", 0.7167, 0.7945, 0.702], ["O", 0.0397, 0.0412, 0.8215], ["O", 0.5125, 0.8749, 0.6915], ["O", 0.148, 0.3174, 0.6429], ["Ta", 0.1445, 0.9917, 0.796], ["Ta", 0.4653, 0.9535, 0.7789], ["O", 0.42, 0.3447, 0.748], ["Ta", 0.5532, 0.7813, 0.7214], ["O", 0.0021, 0.4856, 0.963], ["Ta", 0.1628, 0.1385, 0.6698], ["Ta", 0.4031, 0.6424, 0.8296], ["O", 0.8308, 0.3191, 0.6888], ["Ta", 0.1356, 0.6172, 0.7164], ["O", 0.9983, 0.3393, 0.9167], ["Ta", 0.334, 0.8375, 0.9357], ["O", 0.6841, 0.8423, 0.9642], ["O", 0.0234, 0.7949, 0.7867], ["O", 0.0199, 0.0074, 0.6423], ["O", 0.1905, 0.4021, 0.7547], ["O", 0.6802, 0.3446, 0.6413], ["O", 0.1741, 0.8461, 0.9633], ["O", 0.5317, 0.6025, 0.7467], ["Ta", 0.3397, 0.1464, 0.7274], ["O", 0.3395, 0.6875, 0.6425], ["O", 0.079, 0.5824, 0.7567], ["O", 0.9262, 0.3216, 0.8518], ["O", 0.9412, 0.6072, 0.8402], ["O", 0.8349, 0.4488, 0.9036], ["O", 0.1101, 0.2357, 0.8639], ["O", 0.6956, 0.1477, 0.9068], ["O", 0.289, 0.2948, 0.7006], ["O", 0.4864, 0.3657, 0.9012], ["O", 0.7194, 0.5955, 0.8118], ["O", 0.3199, 0.6663, 0.9639], ["O", 0.6645, 0.3432, 0.8484], ["O", 0.5953, 0.1162, 0.7997], ["O", 0.846, 0.1736, 0.6407], ["O", 0.9017, 0.4316, 0.7963], ["O", 0.4955, 0.1859, 0.7082], ["O", 0.1906, 0.027, 0.6978], ["O", 0.8308, 0.1782, 0.9635], ["Ta", 0.1547, 0.4833, 0.9366], ["O", 0.3071, 0.1483, 0.9646], ["O", 0.3142, 0.1736, 0.642], ["Ta", 0.6413, 0.6506, 0.6693], ["Ta", 0.3587, 0.8467, 0.6638], ["O", 0.2073, 0.1778, 0.9107], ["O", 0.8156, 0.6453, 0.6435], ["O", 0.5, 0.4896, 0.9654], ["Ta", 0.8053, 0.2925, 0.9333], ["Ta", 0.9789, 0.2988, 0.6698], ["O", 0.9937, 0.8807, 0.9156], ["O", 0.6818, 0.5149, 0.6904], ["O", 0.3545, 0.9958, 0.7524]]}, "definitions": "The barrier for holes is the channel's valence edge less the insulator's, and that for electrons is the insulator's conduction edge less the channel's. By our own rule, the glass's valence edge passes over one filled level for every 20 anions, which in oxides usually puts it 0.2 to 0.7 eV under the highest, and with nitrogen can put it further. Its conduction edge passes over up to as many empty levels that are spread over fewer than ten atoms.", "notes_on_the_results": {"known_limit": "Against 12 measured cases on GaN and SiC, ten of this method's conduction edges were within about 0.8 eV, as often high as low. MgO's was about 3 eV too low, and that of an oxide of Al and Ti 1.5 eV too high. So a change in the barrier for electrons between insulators was no better than predicting none. "}, "run_times": ["r²SCAN and HSE06 on the channel's crystal (8 atoms): 8 s on 16 vCPUs (Intel Xeon).", "melt, quench and vibrations of the glass with PET-MAD, 6 runs (98 atoms): 900 to 1,981 s each on 4 vCPUs (AMD EPYC, Intel Xeon).", "r²SCAN relaxation of the glass in the DFT code, 6 runs (98 atoms): 135 to 507 s each on 16 vCPUs (AMD EPYC, Intel Xeon).", "levels of the glass in the DFT code, once with HSE06 and twice with dielectric-dependent PBE0, 6 runs (98 atoms): 205 to 414 s each on 16 vCPUs (AMD EPYC).", "melt and quench of the insulator on the channel with PET-MAD, 10 runs (271 atoms): 639 to 1,954 s each on 16 vCPUs (AMD EPYC, Intel Xeon).", "r²SCAN relaxation of the stack in the DFT code, 10 runs (367 atoms): 179 to 504 s each on 16 vCPUs (AMD EPYC, Intel Xeon)."]}